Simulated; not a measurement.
{"formula": "CuCrO2", "space_group": "R-3m", "property": "the optical frequencies, with the atoms that move in each", "method": {"name": "lattice dynamics at Γ, starting from the crystal as relaxed in BLYP", "program": "our DFT code", "run_in": "BLYP", "as_run": ["Our DFT code calculated the vibrations at Γ by perturbation theory in BLYP, for the relaxed crystal, in its magnetic order and averaged over that order's domains."], "in_general": "The harmonic frequencies at the zone centre of the primitive cell are calculated in the ground state's own method and magnetic order, for a metal or an insulator. They leave out the longitudinal shift, anharmonicity and the rest of the zone, so they can't show that a crystal is stable. Against 15 or more crystals' measurements, r²SCAN's and HSE06's highest frequency was typically 2 or 3% off, more if soft. Our DFT code gives the force constants, or VASP the forces on displaced atoms, from which our own scripts take them. The scripts impose the crystal's symmetry and the acoustic sum rule, and find the modes."}, "notes": ["Our DFT code calculated the vibrations at Γ by perturbation theory in BLYP, for the relaxed crystal, in its magnetic order and averaged over that order's domains."], "structure": {"cell": {"a": 3.029, "c": 17.377}, "sites": [["Cu", "3a", 0, 0, 0], ["Cr", "3b", 0, 0, 0.5], ["O", "6c", 0, 0, 0.1078]], "relaxed_in": "BLYP", "starting_structure": "a measured one from the Crystallography Open Database"}, "values": {"lowest_optical_vibration_at_Γ_in_cm⁻¹": 141, "highest_vibration_at_Γ_without_the_longitudinal_shift_in_cm⁻¹": 634}, "notes_on_the_results": {"notes": ["Optical vibrations at Γ in cm⁻¹, each with the element that has the largest share of its kinetic energy: 141 (×2, 56% Cu), 348 (53% Cr), 414 (×2, 100% O), 449 (×2, 69% O), 621 (78% O), 634 (100% O). In a polar crystal these are the transverse frequencies.", "Each element's frequency in cm⁻¹, if one of its atoms moved in every primitive cell, all in step, with the other atoms held, as a root mean square over sites and directions: Cu 200, Cr 286 and O 470. That leaves out the forces between an atom and its own copies, the nearest 3.0 Å away, so an atom that moved alone could be far faster. The root mean square of all the frequencies at Γ, with the three acoustic ones as zero, is 376 cm⁻¹."]}, "run_times": {"this_calculation": ["Our DFT code, BLYP DFPT Γ-point phonons with their ground state (16 atoms, 80 k-points, spin-polarised): 3.8 min on 16 vCPUs (AMD EPYC)."]}}